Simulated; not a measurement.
{"formula": "Cm2SiCl2", "space_group": "P-3m1", "property": "relaxed structure and formation energy", "method": {"name": "r²SCAN+rVV10", "program": "dft", "known_error": "On compounds of Pa to Cm in our tests, with or without rVV10, it missed over 50 measured formation enthalpies by 0.07 to 0.08 eV per atom and 147 volumes by 2.2% on average."}, "notes": ["DFT took every step of the relaxation. No distortion of lower symmetry was looked for, except any that an order of spins or orbitals brings, so the crystal may be unstable against one.", "The values with spin–orbit coupling rest on a further run, with no atom moved and the spins started along c. All the others leave it out. With Pa to Cm we haven't tested the coupling's effect on the formation energy against measurement, and it can differ much between functionals and between programs.", "The hull is built from a list of measured and predicted phases of these elements, in the same method. Most of those were relaxed by a learned potential and then loosely by DFT, which in a few left the potential's cell as it was.", "In our tests the cohesive energies of Th to Cm missed by up to 1 eV per atom.", "The density takes Cm's mass number as 247.", "Our list of phases has no other structure of this formula, so none was compared.", "Nearly all the compounds of Cm from which the hull is built are copies of like elements' compounds, so a missing competing phase is likelier than usual.", "Curium has no stable isotope, so this crystal is radioactive.", "Its gap is called direct or indirect in the zone of the magnetic cell, which is twice as large as the crystal's primitive cell and folds its bands.", "r²SCAN+rVV10 can choose the wrong magnetic order, or give one to a crystal that really has none."], "caution": "Some of these results are doubtful; see the notes after them.", "structure": {"cell": {"a": 4.166, "c": 9.077}, "sites": [["Cm", "2d", "1/3", "2/3", 0.1806], ["Si", "1a", 0, 0, 0], ["Cl", "2d", "1/3", "2/3", 0.6481]], "relaxed_in": "r²SCAN+rVV10", "before_relaxation": {"source": "a guess, made by putting other elements into a known structure and scaling its cell", "space_group": "P-3m1", "cell": {"a": 4.085, "c": 9.958}, "sites": [["Cm", "2d", "1/3", "2/3", 0.1561], ["Si", "1a", 0, 0, 0], ["Cl", "2d", "1/3", "2/3", 0.673]]}}, "values": {"formation_energy_eV_per_atom": -1.683, "energy_above_hull_meV_per_atom": 44, "cohesive_energy_eV_per_atom": 4.83, "band_gap_eV": 0.2, "gap_is_direct": true, "least_direct_gap_eV": 0.2, "density_g_per_cm3": 7.22, "volume_Å3_per_atom": 27.28, "magnetic_order": "antiferromagnetic", "kind_of_order_is_decided_in_this_method": true, "net_moment_μB_per_formula_unit": 0.0, "formation_energy_with_spin_orbit_eV_per_atom": -1.659, "band_gap_with_spin_orbit_eV": 0.15, "dimensions_of_bonding": 2, "is_polar": false, "nearest_neighbours_Å": {"Cm–Cl": 2.86, "Cm–Si": 2.91}, "neighbours": {"Cm": "3 Cl at 2.86 Å and 3 Si at 2.91 Å", "Si": "6 Cm at 2.91 Å [octahedron]", "Cl": "3 Cm at 2.86 Å"}, "lowest_mixture_of_other_formulas": [{"formula": "CmCl3", "space_group": "P6_3/m", "share_of_atoms": 0.533, "formation_energy_eV_per_atom": -2.631}, {"formula": "Cm5Si4", "space_group": "Pnma", "share_of_atoms": 0.4, "formation_energy_eV_per_atom": -0.712, "structure_is_by_analogy": true}, {"formula": "Cm2Si", "space_group": "P-62m", "share_of_atoms": 0.067, "formation_energy_eV_per_atom": -0.591, "structure_is_by_analogy": true}], "energy_above_that_mixture_meV_per_atom": 44}, "notes_on_the_results": {"notes": ["Through its 3 Cl, Cm shares corners with 6 Cm (Cm–Cl–Cm 93°). That count leaves out Si.", "The strongest bonds, judged by their lengths, form layers, and the shortest contact between those is Cl–Cl at 3.61 Å.", "The formation energy is relative to antiferromagnetic distorted double hcp Cm, diamond Si and Cl₂ molecules.", "Spin–orbit coupling changes the gap by at most a third, and on average narrows the direct gaps by under a third of the least one, so the bands are taken not to be inverted by it.", "In r²SCAN+rVV10, a gap as narrow as this crystal's is often half the real one, or less."]}, "run_times": {"relaxation_and_ground_state": ["r²SCAN+rVV10 single point, 7 runs (5 atoms, spin-polarised): from 25 s (72 k-points) to 69 s (400 k-points, light settings) on 4 vCPUs (Intel Xeon), summing to 5.0 min.", "r²SCAN+rVV10 single point, 10 runs (10 atoms, spin-polarised, light settings): from 6 s (225 k-points) to 45 s (250 k-points) on 16 vCPUs, summing to 3.3 min.", "r²SCAN+rVV10 relaxation, 8 runs (spin-polarised): from 42 s (5 atoms, 324 k-points, 5 steps) to 2.6 min (10 atoms, 72 k-points, 9 steps) on 16 vCPUs (Intel Xeon), summing to 12 min.", "r²SCAN+rVV10 single point with band energies, 4 runs (10 atoms, spin-polarised): from 26 s (48 k-points, bands at 14 k-points) to 3.8 min (432 k-points, bands at 160 k-points) on 16 vCPUs (Intel Xeon), summing to 6.4 min.", "r²SCAN+rVV10+SOC single point with band energies, 2 runs (10 atoms, 48 k-points): 4.3 min (bands at 14 k-points) and 18 min (with a search for the band edges over many further k-points) on 16 vCPUs (Intel Xeon).", "Together these used 12 vCPU-hours."]}}